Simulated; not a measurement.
{"formula": "Pt2RhGa", "space_group": "P4/mmm", "property": "Bader charges", "method": {"name": "r²SCAN, with Bader's analysis of the density", "program": "our DFT code", "known_error": "In our tests on over 100 crystals, our DFT code's and VASP's mean charges of an element differed by 0.01 e in the median, and by about 0.3 e at most, in perchlorates, where our DFT code's match a calculation with all the electrons."}, "notes": ["A Bader charge is not an oxidation state: in a salt it's usually smaller, and in an alloy it also counts how the atoms share the space.", "Our own script averages the atoms' charges, and gives any maximum of the density on a bond between two like atoms of a non-metal or metalloid to those atoms.", "Electrons between the atoms, as in an electride, count as an atom's unless the density has a maximum there.", "The values leave out spin–orbit coupling."], "structure": {"cell": {"a": 3.833, "c": 3.96}, "sites": [["Pt", "2e", 0, 0.5, 0.5], ["Rh", "1a", 0, 0, 0], ["Ga", "1c", 0.5, 0.5, 0]], "relaxed_in": "r²SCAN", "starting_structure": "a calculated one from the Alexandria database"}, "values": {"mean_charges_e": {"Pt": -0.43, "Rh": -0.05, "Ga": 0.91}, "mean_basin_volumes_Å3": {"Pt": 16.6, "Rh": 14.5, "Ga": 10.4}}, "ground_state": {"method": "r²SCAN", "program": "our DFT code", "energy_above_hull_meV_per_atom": 27, "magnetic_order": "none"}, "notes_on_the_results": {"notes": ["The remaining notes are on the crystal's structure and ground state.", "Another structure of this formula, one from Alexandria in space group Fmmm, lies 23 meV per atom below the crystal."]}, "run_times": {"this_property": ["Our DFT code, r²SCAN single point with Bader charges (4 atoms, 3,456 k-points): 27 s on 4 vCPUs (Intel Xeon)."]}}